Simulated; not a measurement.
{"formula": "NaTi5Se8", "space_group": "C2/m", "property": "band gap", "method": {"name": "HSE06, without phonons or spin–orbit coupling", "program": "dft", "known_error": "In our tests on 44 magnetic insulators of 3d metals, HSE06 missed the measured gap, mostly an edge of absorption, by 0.7 eV on average, and was usually too wide."}, "notes": ["The least direct gap is taken within one spin.", "HSE06's band edges were sought on its k-mesh, at points where the ground state's bands lie at or near their edges, and where its own levels pointed to a narrower gap. So a place that symmetry doesn't fix is usually taken from those bands, and is only rough.", "HSE06 can hold up moments and open a false gap in a compound that is really a metal, as many with one d electron or a mixed valence are.", "Coordinates of k are in the reciprocal axes of the conventional cell.", "The remaining notes are on the crystal's structure and ground state.", "Without a U, r²SCAN can turn an insulating sulfide or selenide with moments into a metal, as r²SCAN did GaV₄S₈ in our tests, though most such metals had no gap in HSE06 either.", "r²SCAN can give a metal moments that are too large, or that the real one lacks, and can choose the wrong order."], "caution": "Some of these results are doubtful; see the notes after them.", "structure": {"cell": {"a": 18.872, "b": 3.623, "c": 9.08, "beta": 104.78}, "sites": [["Na", "2a", 0, 0, 0], ["Ti", "2d", 0, 0.5, 0.5], ["Ti", "4i", 0.1488, 0, 0.4812], ["Ti", "4i", 0.2097, 0, 0.8523], ["Se", "4i", 0.0748, 0, 0.6714], ["Se", "4i", 0.2616, 0, 0.3446], ["Se", "4i", 0.3403, 0, 0.0037], ["Se", "4i", 0.4185, 0, 0.6944]], "relaxed_in": "r²SCAN", "starting_structure": "a calculated one from the Materials Project"}, "values": {"band_gap_eV": 0.44, "gap_type": "between opposite spins", "valence_top_at": "near k = (1, 0.08, 0)", "conduction_bottom_at": "zone-boundary point k = (1, 0, 0)", "least_direct_gap_eV": 0.57, "least_direct_gap_at": "zone-boundary point k = (1, 0, 0)", "sizes_of_the_largest_moments_within_atomic_spheres_μB": {"Ti": 0.83}}, "ground_state": {"method": "r²SCAN", "program": "dft", "energy_above_hull_meV_per_atom": 16, "band_gap_eV": 0.0, "magnetic_order": "ferromagnetic", "kind_of_order_is_decided_in_this_method": false}, "notes_on_the_results": {"notes": ["The valence top is in the majority spin, and the conduction bottom in the other.", "At their nearest, the two edges' k-points lie 0.14 Å⁻¹ apart.", "HSE06's state is the lower of two that were found with the d or f orbitals filled differently, by 5 meV per atom.", "HSE06's run for the gap ends with other moments than the ground state's: the net moment per formula unit goes from 3.98 to 5.00 μB.", "The remaining notes are on the crystal's structure and ground state.", "The magnetic order is undecided, since the lowest states are too close to rank with confidence."]}, "run_times": {"this_property": ["HSE06 single point with band energies (14 atoms, 60 k-points, bands at 8 k-points, spin-polarised): 66 min on 16 vCPUs (AMD EPYC).", "HSE06 single point with band energies, 2 runs (14 atoms, 60 k-points, spin-polarised): 14 min (bands at 7 k-points) and 15 min (bands at 8 k-points) on 32 vCPUs (AMD EPYC).", "PBEsol+U single point, 6 runs (14 atoms, 10 k-points, spin-polarised): 11 to 19 s each on 4 vCPUs (AMD EPYC), summing to 89 s.", "PBEsol+U search for the lowest filling of the orbitals (14 atoms, 10 k-points, spin-polarised, light settings): 3.4 min on 4 vCPUs (AMD EPYC).", "Together these used 33 vCPU-hours."]}}